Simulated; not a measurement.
{"formula": "TiPd4Cu5", "space_group": "P-1", "property": "plasma frequency and Fermi velocity", "method": {"name": "r²SCAN", "program": "The DFT code and BoltzTraP2 26.3.1", "known_error": "In our tests on 28 metals, its plasma frequencies missed the measured ones by 13% in the median and were mostly too high, most of all in the magnets Fe and FeSn, at 1.7 and 2.6 times the measured."}, "notes": ["The sums over the Fermi surface are at 300 K, without spin–orbit coupling. The plasma frequency is Drude's, unscreened. All electrons are taken to have one mean free path λ, which isn't calculated. Correlations that make electrons heavier are left out."], "caution": "Some of these results are doubtful; see the notes after them.", "values": {"plasma_frequency_eV": 3.7, "rms_fermi_velocity_1e5_m_per_s": 4.06, "resistivity_times_mean_free_path_1e-16_ohm_m2": 16.0, "lowest_plasma_frequency_eV": 2.85, "highest_plasma_frequency_eV": 4.51, "resistivity_times_mean_free_path_along_best_axis_1e-16_ohm_m2": 11.3, "resistivity_times_mean_free_path_along_worst_axis_1e-16_ohm_m2": 24.8}, "structure": {"cell": {"a": 4.48, "b": 5.295, "c": 6.069, "alpha": 76.39, "beta": 74.37, "gamma": 77.28}, "sites": [["Ti", "1a", 0, 0, 0], ["Pd", "2i", 0.1853, 0.2953, 0.6118], ["Pd", "2i", 0.3813, 0.103, 0.2043], ["Cu", "1c", 0, 0.5, 0], ["Cu", "2i", 0.2133, 0.7859, 0.6001], ["Cu", "2i", 0.4142, 0.594, 0.1917]], "relaxed_in": "r²SCAN", "starting_structure": "a calculated one from the Alexandria database"}, "ground_state": {"method": "r²SCAN", "program": "dft", "energy_above_hull_meV_per_atom": 52, "magnetic_order": "none"}, "notes_on_the_results": {"notes": ["The plasma frequency is 4.51 eV at 7° from [110], 3.54 at 5° from [1−10] and 2.85 at 5° from the normal to the ab plane, with a root mean square of 3.70. On their own k-mesh, these sums have 0.42 states per eV and atom at the Fermi level.", "The resistivity times λ is 11.3 × 10⁻¹⁶ Ω m² at 16° from [110], 17.2 at 9° from [1−10] and 24.8 at 7° from the normal to the ab plane, with a harmonic mean of 16.0.", "A check of the slopes at some points suggests that the interpolation makes the plasma frequency about 4% too low."]}, "run_times": {"this_property": ["r²SCAN single point with band energies, 33 runs (10 atoms, 378 k-points): from 14 s (bands at 320 k-points) to 55 s (bands at 848 k-points) on 16 vCPUs, summing to 17 min.", "BoltzTraP2, band interpolation and Boltzmann transport, 3 runs (10 atoms, 5 bands): from 4 s (309 irreducible k-points) to 19 s (2,185 irreducible k-points) on 4 vCPUs, summing to 29 s.", "BoltzTraP2, band interpolation and Boltzmann transport, 2 runs (10 atoms, 5 bands): 2.0 min (6,480 irreducible k-points) and 9.8 min (13,573 irreducible k-points) on 32 vCPUs.", "Together these used 11 vCPU-hours."]}}